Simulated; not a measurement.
{"formula": "FeSeO4", "space_group": "Pnma", "property": "magnetic ordering temperature, exchange couplings and magnons", "method": {"name": "r²SCAN+U (U = 2.5 eV on Fe) fit to collinear orders' energies, with a classical Monte Carlo", "program": "The DFT code and UppASD 6.0.2", "known_error": "On oxides and fluorides with a U it was mostly too low, and came within a quarter of the measured ordering temperature for 7 of 9 in our first test but only 1 of 11 in a second, where it gave 0.1 to 2 times the measured one, and it was far too high for a ferromagnetic iodide."}, "notes": ["The couplings are from the energies of collinear orders, with the relaxed crystal held. 15 runs were made, in cells of up to 48 atoms. The k-meshes have 16 to 36 points.", "The magnons are from linear spin-wave theory without anisotropy.", "The Curie–Weiss temperature is much rougher than an ordering temperature, and can have the wrong sign where couplings compete.", "A coupling's neighbours are the number of such pairs that an atom of its first site has, on average.", "With the same couplings, quantum spins S would have mean-field and Curie–Weiss temperatures (S + 1)/S times as large as these classical ones.", "With a U the couplings and magnons may still be too strong. Classical spins order too low, which can hide that in the temperature.", "The remaining notes are on the crystal's structure and ground state.", "In our tests on oxides, the gap in r²SCAN with a U missed measured ones by 0.5 eV on average, and was about as often too wide as too narrow.", "r²SCAN+U can choose the wrong magnetic order, or give one to a crystal that really has none."], "values": {"neel_temperature_K": 34, "mean_field_temperature_K": 40, "curie_weiss_temperature_K": -36, "model_keeps_the_order": true, "magnon_bandwidth_meV": 5.6, "fastest_magnon_speed_km_per_s": 2.8, "slowest_magnon_speed_km_per_s": 2.2, "mean_spins_with_what_they_induce_μB": {"Fe": 4.0}, "chief_couplings": [{"pair": "Fe–Fe", "distance_Å": 3.42, "neighbours": 2, "spins": "opposed", "J_meV": -0.84}, {"pair": "Fe–Fe", "distance_Å": 4.96, "neighbours": 2, "spins": "parallel", "J_meV": 0.41}, {"pair": "Fe–Fe", "distance_Å": 5.22, "neighbours": 4, "spins": "parallel", "J_meV": -0.07}, {"pair": "Fe–Fe", "distance_Å": 6.02, "neighbours": 4, "spins": "opposed", "J_meV": -0.98}, {"pair": "Fe–Fe", "distance_Å": 6.24, "neighbours": 4, "spins": "opposed", "J_meV": -1.08}]}, "structure": {"cell": {"a": 9.181, "b": 6.833, "c": 4.959}, "sites": [["Fe", "4a", 0, 0, 0], ["Se", "4c", 0.1796, 0.25, 0.4762], ["O", "4c", 0.1194, 0.25, 0.7909], ["O", "4c", 0.361, 0.25, 0.4524], ["O", "8d", 0.125, 0.0484, 0.3295]], "relaxed_in": "r²SCAN+U (U = 2.5 eV on Fe)", "starting_structure": "a guess, made by putting other elements into another crystal's structure, and relaxing or resizing it with learned potentials"}, "ground_state": {"method": "r²SCAN+U", "program": "dft", "energy_above_hull_meV_per_atom": 76, "magnetic_order": "antiferromagnetic"}, "notes_on_the_results": {"notes": ["They are fitted to E = −Σ J e·e over pairs of unit vectors, so a positive J favours parallel spins. There are 7 couplings, out to 6.8 Å, which take in those of longer bonds. Of the couplings, 2 are too small to tell from none, and taken as none. The fit misses the energies by 0.02 meV per spin, where those energies span 9.9 meV per spin.", "All of one atom's couplings add up to: Fe +10.5 meV. In such a sum each counts as positive where it favours this order. In the model, parallel spins lie 9.9 meV per spin above this order, with the structure held.", "In the model this order is stable against every small turn, so no spiral, canting or other order lies lower."]}, "run_times": {"this_property": ["r²SCAN+U single point, 14 runs (spin-polarised): from 11 s (24 atoms, 36 k-points) to 32 s (48 atoms, 16 k-points) on 16 vCPUs (Intel Xeon), summing to 5.1 min.", "r²SCAN+U single point (24 atoms, 36 k-points, spin-polarised): 35 s on 4 vCPUs (Intel Xeon).", "UppASD, classical Heisenberg Monte Carlo temperature scan with the model's ground state and spin waves (4 spins and 32 couplings per cell, supercells of some thousands of spins): 25 s on 16 vCPUs (AMD EPYC).", "Together these used 91 vCPU-minutes."]}}